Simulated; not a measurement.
{"formula": "Na3AlH6", "space_group": "P2_1/c", "property": "spin–orbit splittings at the band edges", "method": {"name": "r²SCAN with spin–orbit coupling", "program": "dft", "known_error": "In our tests on 11 semiconductors with no atom heavier than tellurium, r²SCAN's split-off energies were typically 5% under the measured ones (in Carrier and Wei, arXiv:cond-mat/0403409), while its gaps are usually too narrow, and its spin splittings have had only one test against measurement (Sakano et al., arXiv:1205.3005)."}, "notes": ["The bands, and so the gap, were made self-consistent with spin–orbit coupling, with no atom moved.", "The crystal has an inversion, which with time reversal keeps every level twofold, so no band's spins are split.", "The remaining notes are on the crystal's structure and ground state.", "The gap in r²SCAN is typically 20 to 30% too narrow, by our tests."], "structure": {"cell": {"a": 5.312, "b": 5.503, "c": 9.297, "beta": 124.8}, "sites": [["Na", "2a", 0, 0, 0], ["Na", "4e", 0.2581, 0.0482, 0.7474], ["Al", "2d", 0.5, 0, 0.5], ["H", "4e", 0.1841, 0.045, 0.283], ["H", "4e", 0.2732, 0.6699, 0.0443], ["H", "4e", 0.3994, 0.2327, 0.0612]], "relaxed_in": "r²SCAN", "starting_structure": "a measured one, of the deuterated compound, from the Crystallography Open Database"}, "values": {"r²SCAN_gap_without_the_coupling_eV": 3.54, "r²SCAN_gap_with_the_coupling_eV": 3.54, "valence_top_at": "Γ", "conduction_bottom_at": "Γ", "valence_spin_splitting_meV": 0, "valence_spin_splitting_coefficient_α_eV_Å": 0, "conduction_spin_splitting_meV": 0, "conduction_spin_splitting_coefficient_α_eV_Å": 0}, "ground_state": {"method": "r²SCAN", "program": "dft", "energy_above_hull_meV_per_atom": 0, "magnetic_order": "none"}, "notes_on_the_results": {"notes": ["Without the coupling, neither edge is a threefold level that lies clear of the other bands, so no split-off energy is given."]}, "run_times": {"this_property": ["r²SCAN+SOC single point with band energies (20 atoms, 36 k-points, with a search for the band edges over many further k-points): 9 s on 16 vCPUs (AMD EPYC)."]}}